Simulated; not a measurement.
{"formula": "InAl3As4", "space_group": "P-43m", "property": "a dopant's or impurity's charge states, levels and formation energy", "of": {"defect": "Gd on Al's site"}, "series": ["Guests on Al's site in InAl3As4 (P-43m)", "Gd on Al's site in different crystals"], "results": {"r²SCAN": {"method": {"name": "r²SCAN supercell at one k-point, searched from several starting structures in PBEsol, corrected for its size, and set against HSE06's band edges, with the energies of the states that are stable or nearly so from a larger supercell of 96 atoms, with the 4f electrons of Gd held in the core, as many as Gd³⁺ has", "program": "VASP 6.6.1 for the supercells and the alignment of the band edges, and our DFT code for the host's permittivities, gap in HSE06 and competing phases, with our own scripts for the search, the relaxations and the size correction", "known_error": "As it's run here, against 16 measured levels of s and p elements on a site (12 in Si or Ge), this method was 0.09 eV off on average, or 7% of the gap (34% at worst), where guessing mid-gap is 31% off. That passed our mark. It gave no value for 2 more. The tests of the method as it's run here weren't blind: the calculation, and our rules for which values count, were refined after results on those cases had been seen, though nothing was fitted to them. Any level at which the 4f shell of Gd gains or loses an electron is missing, and so is any charge that needs one. Formation energies were checked only for 8 interstitial 3d metals in Si, and were 0.43 eV (16%) from measured ones on average, and mostly too low.", "formation_energies": "They are VASP's, all raised by 0.04 eV, which is our DFT code's difference from it on single points at a charge of 0, each with its own elements. That is because VASP's PAW files here are lighter."}, "values": {"host_band_gap_in_HSE06_eV": 2.15, "stable_charges": [0], "transition_levels": [], "formation_energy_with_fermi_level_at_valence_band_top_eV": {"+1": 2.38, "0": 1.96, "-1": 4.46, "-2": 7.19}, "formation_energy_with_fermi_level_in_mid_gap_eV": 1.96, "growth_for_these_energies": {"favours_the_defect": "most", "chemical_potentials_from_elements_at_0_K_eV": {"Gd": -2.83, "Al": -0.47}, "in_equilibrium_with": ["the phases into which the crystal would decompose, in its place", "solid AlAs from the Materials Project", "solid GdAs from the Materials Project"]}}, "bader_charges": {"method": "Bader's partition of r²SCAN's density in our DFT code, on VASP's structures and spins, in units of e. They are usually much smaller than formal charges.", "by_the_cell's_charge": {"0": {"guest": 1.69, "atom_that_it_replaces": 2.09, "nearest_neighbours": [{"element": "As", "count": 4, "mean_charge": -1.69, "in_the_perfect_crystal": -1.78}]}}}, "second_code": {"method": "Our DFT code repeated the stable states in r²SCAN as single points on VASP's structures and spins, with its own PAW files and its own energies of the elements. It then searched each for a lower electronic state, with the spin free and the atoms held. The structures, the band edges, any change in a larger supercell and any hydrogen-like estimate are taken from the first calculation, so those aren't checked.", "formation_energy_from_the_elements_in_mid_gap": {"VASP_eV": -0.44, "dft_eV": -0.4, "difference_as_percent": 9.0}, "search_by_charge": {"0": "It found no state more than 0.05 eV lower."}}}, "HSE06": {"method": {"name": "HSE06 supercell at one k-point, with the atoms relaxed from where r²SCAN left them after a search in PBEsol, and corrected for its size, with r²SCAN's changes of energy in a larger supercell of 96 atoms, with the 4f electrons of Gd held in the core, as many as Gd³⁺ has", "program": "Our DFT code, after the semilocal runs in VASP 6.6.1, with our own scripts for the search, the relaxations and the size correction", "known_error": "As it's run here, against 18 measured levels of s and p elements on a site (13 in Si or Ge), this method was 0.08 eV off on average, or 9% of the gap (36% at worst), and mostly too high, where guessing mid-gap is 32% off. That passed our mark. The tests of the method as it's run here weren't blind: the calculation, and our rules for which values count, were refined after results on those cases had been seen, though nothing was fitted to them. Any level at which the 4f shell of Gd gains or loses an electron is missing, and so is any charge that needs one."}, "values": {"host_band_gap_eV": 2.15, "stable_charges": [0], "transition_levels": []}}, "DD-RSH-CAM": {"method": {"name": "DD-RSH-CAM supercell at one k-point, with the atoms relaxed from where r²SCAN left them after a search in PBEsol, and corrected for its size, with r²SCAN's changes of energy in a larger supercell of 96 atoms, with the 4f electrons of Gd held in the core, as many as Gd³⁺ has", "program": "Our DFT code, after the semilocal runs in VASP 6.6.1, with our own scripts for the search, the relaxations and the size correction", "known_error": "As it's run here, against 16 measured levels of s and p elements on a site (13 in Si or Ge), this method was 0.10 eV off on average, or 10% of the gap (42% at worst), and mostly too high, where guessing mid-gap is 31% off. That passed our mark. It gave no value for 2 more. The tests of the method as it's run here weren't blind: the calculation, and our rules for which values count, were refined after results on those cases had been seen, though nothing was fitted to them. Any level at which the 4f shell of Gd gains or loses an electron is missing, and so is any charge that needs one."}, "values": {"host_band_gap_eV": 2.26, "stable_charges": [0], "transition_levels": []}}}, "agreement": "The functionals r²SCAN, HSE06 and DD-RSH-CAM agree that this defect stays neutral, with no donor or acceptor level. These results aren't independent: the hybrids start from r²SCAN's structures and spins, or from each other's, and try no other charge, and r²SCAN takes HSE06's band edges.", "formation_energy_from_the_elements_in_mid_gap": {"about": "The guest comes from its element at 0 K, and any atom that it replaces returns to its own, so no compound limits their chemical potentials. The Fermi level is in the middle of HSE06's gap, and each method has its own lowest charge there. The elements have r²SCAN's structures and magnetic orders in each method, but for weak moments and moves worth under 0.05 eV, and any change that r²SCAN found in a larger supercell is added in each. Unless it's noted otherwise, the r²SCAN and rev-vdW-DF2 values are VASP's, shifted by our DFT code's difference from it on single points in r²SCAN. The HSE06 value comes from the same code and supercells as its levels, with no dispersion forces. The rev-vdW-DF2 value comes from single points in VASP on r²SCAN's structures and spins, at each charge within 0.5 eV of the lowest in r²SCAN. HSE06's and rev-vdW-DF2's formation energies haven't been checked against measurements. The 4f electrons of Gd are held in the core, in the metal too, which may move all these values alike by some tenths of an eV.", "r²SCAN": {"program": "VASP, shifted towards our DFT code", "charge": 0, "energy_eV": -0.4}, "HSE06": {"program": "our DFT code", "charge": 0, "energy_eV": -0.34, "by_charge_with_fermi_level_at_valence_band_top_eV": {"0": -0.34}}, "rev-vdW-DF2": {"program": "VASP, shifted towards our DFT code", "charge": 0, "energy_eV": 0.03}, "agreement": {"on_the_sign": "too near zero to tell", "spread_eV": 0.43, "spread_as_percent_of_the_mean_size": 168}}, "explaining_quantities": {"about": "These are for the first supercell, and the charges that came out stable, except those whose energy is only an estimate. Each functional relaxes from the last one's structure, and stops once it's predicted to gain under 8 meV more (16 in r²SCAN, after its first step), so distances may be a few hundredths of an Å off its own minimum, or still the last one's. One k-point can split bonds that should be equal, by as much as 6% for a soft centre in a narrow gap, and so a splitting of that size doesn't show a real distortion. A guest's move off its site may be false too. Orbitals are Kohn–Sham ones at the supercell's one k-point, which misses the band edges, and count from that functional's own valence-band top with no correction for the cell's charge, so they aren't transition levels. The nearest atoms needn't all be bonded.", "host_band_edges_on_r²SCAN's_structure_with_the_mean_potentials_aligned": {"r²SCAN": {"valence_band_top_eV": 0.0, "conduction_band_bottom_eV": 1.87}, "HSE06": {"valence_band_top_eV": -0.21, "conduction_band_bottom_eV": 1.94}}, "host_static_permittivity_in_r²SCAN_principal_values": [11.2, 11.2, 11.2], "r²SCAN": {"moments_and_shares": "within VASP's atomic spheres", "nearest_atoms_of_the_replaced_atom_Å": {"As": [2.47, 2.47, 2.47, 2.47]}, "by_charge": {"0": {"no_atom_moved_in_this_functional": true, "nearest_atoms_Å": {"As": [2.74, 2.74, 2.74, 2.75]}, "guest_off_its_site_Å": 0.04, "largest_move_of_a_host_atom_Å": 0.29, "the_cell's_moment_μB": 0, "highest_filled_orbital": {"eV": -0.37, "percent_on_the_guest": 12}, "lowest_empty_orbital": {"eV": 2.15, "percent_on_the_guest": 20}}}}, "HSE06": {"moments_and_shares": "Hirshfeld's and Voronoi's, in our DFT code", "nearest_atoms_of_the_replaced_atom_Å": {"As": [2.47, 2.47, 2.47, 2.47]}, "by_charge": {"0": {"nearest_atoms_Å": {"As": [2.77, 2.77, 2.77, 2.77]}, "guest_off_its_site_Å": 0.04, "largest_move_of_a_host_atom_Å": 0.32, "the_cell's_moment_μB": 0, "highest_filled_orbital": {"eV": -0.43, "percent_on_the_guest": 4}, "lowest_empty_orbital": {"eV": 2.45, "percent_on_the_guest": 7}}}}, "DD-RSH-CAM": {"moments_and_shares": "Hirshfeld's and Voronoi's, in our DFT code", "nearest_atoms_of_the_replaced_atom_Å": {"As": [2.47, 2.47, 2.47, 2.47]}, "by_charge": {"0": {"nearest_atoms_Å": {"As": [2.78, 2.78, 2.78, 2.79]}, "guest_off_its_site_Å": 0.04, "largest_move_of_a_host_atom_Å": 0.33, "the_cell's_moment_μB": 0, "highest_filled_orbital": {"eV": -0.42, "percent_on_the_guest": 5}, "lowest_empty_orbital": {"eV": 2.55, "percent_on_the_guest": 7}}}}}, "structure": {"host": {"relaxed_in": "r²SCAN", "relaxed_by": "our DFT code", "cell": {"a": 5.781}, "sites": [["In", "1a", 0, 0, 0], ["Al", "3c", 0, 0.5, 0.5], ["As", "4e", 0.2605, 0.2605, 0.2605]], "starting_structure": "an ordered model of a disordered alloy, made by putting other elements into a structure from the Materials Project or the Crystallography Open Database and relaxing it with the learned potential PET-OMat"}, "defect_in_r²SCAN": {"supercell_vectors_Å": [[-5.781, -5.781, 5.781], [-5.781, 5.781, 5.781], [-5.781, 0.0, -11.561]], "the_16_nearest_atoms_from_the_guest_by_charge_Å": {"0": [["As", 1.73, 1.49, 1.51], ["As", -1.7, 1.49, -1.55], ["As", -1.67, -1.58, 1.49], ["As", 1.68, -1.56, -1.51], ["In", 0.02, 2.88, 2.89], ["In", 0.0, 2.88, -2.93], ["Al", -2.95, -0.06, 2.9], ["In", 0.03, -2.97, 2.9], ["Al", -2.96, 2.92, -0.03], ["In", 0.0, -2.96, -2.93], ["Al", 2.97, -0.06, -2.93], ["Al", 2.98, 2.92, -0.01], ["Al", 2.98, -0.04, 2.93], ["Al", -2.96, -0.04, -2.96], ["Al", -2.95, -3.0, 0.0], ["Al", 2.98, -2.99, -0.03]]}}}, "notes": {"on all the methods": ["Charges from +2 to −2 were calculated, in a supercell of 48 atoms whose images lie 10.0 Å apart. There, at one mean-value k-point, away from Γ, VASP relaxed 38 defect structures with PBEsol, and then, with r²SCAN, the best at each charge that the defect held. A relaxation stops, often at its first step in the second functional, once it is predicted to gain under 4 meV more in the first or 8 meV in the second (16 after its first step), and that gain is counted. One that runs out of steps may have up to 50 meV left. The size correction (after Kumagai and Oba) uses a static permittivity of 11.2. Of the structures in PBEsol, 20 began from random distortions, at charges of +1, 0 and −1, and nine of these came to no usable end. Where PBEsol left other forms near the best there, the lowest few were relaxed in r²SCAN too. Last, one in PBEsol began from the best structure of a nearby charge. That stage found no clearly lower state that is counted.", "The 4f electrons of Gd are held in the core, so any band edge, level or trapping that they would bring is left out.", "An electron that might trap itself beside it wasn't sought.", "Only the nearest neighbours are listed, so longer bonds may be left out.", "Every value leaves out spin–orbit coupling, which in r²SCAN narrows the host's gap by 0.10 eV (5%).", "The host was relaxed with its symmetry kept. On a coarser k-mesh that both codes took, VASP's gap with the supercell's PAW files differs from our DFT code's in HSE06 by +0.001 eV (+0.0%), and in DD-RSH-CAM by +0.015 eV (+0.7%).", "DD-RSH-CAM's share of exact exchange comes from the electronic permittivity in r²SCAN, and wasn't made self-consistent. Fitted to the screening in the random-phase approximation on r²SCAN's bands, its inverse range is 1.19 Å⁻¹.", "The search can still miss a lower structure. In 91 settled defects of a random sample, twelve further random starting structures at each charge that they held lowered the least energy at some Fermi level by over 0.1 eV in 11, in r²SCAN's first supercell. The median of those falls was 0.4 eV (17% of the gap), and the largest 1.9 eV. Counting unstable charges too, 27 of 424 states fell by over 0.1 eV. This record's values include no such further random structures.", "To scale any error here, 0.1 eV is 4.6% of this crystal's gap in HSE06. The tests and other runs of ours that the methods' notes cite mostly used earlier builds of the programs."], "on r²SCAN": ["Aligned by the mean electrostatic potential, HSE06's valence-band top lies 0.21 eV below r²SCAN's, and its conduction-band bottom 0.07 eV above r²SCAN's, whose gap is 1.87 eV with the supercell's settings. Unless it is said below, a deep level stays put while those edges move, so its depth changes by that edge's shift.", "With r²SCAN, VASP also relaxed the states that are stable or nearly so in a larger supercell, of 96 atoms whose images lie 14.2 Å apart, and corrected them likewise. That changed their energies by +0.03 eV at 0. The results include those changes, while the structures are the first cell's. Any other charge takes the change of the nearest one that was repeated. Counting from the valence-band top, the first cell alone gave no level in the gap.", "The defect is neutral at every Fermi level, with no level in the gap. No positive state was found to be stable in the gap (though the crossing (+1/0) lies only 0.43 eV inside the valence band). No negative state was found to be stable in the gap (though the crossing (0/−1) lies only 0.36 eV inside the conduction band).", "At a charge of 0, it has 4 As at 2.74 Å, where Al had 4 As at 2.47 Å.", "These energies put the crystal 11 meV per atom above its competing phases of other formulas, which is within the functional's error, so it is taken as level with them, which narrows the chemical potentials' range or fixes them.", "With the Fermi level at the valence-band top, the formation energy is 3.07 eV at a charge of +2. By these runs that charge is never stable, and in a larger cell the defect may not keep it.", "At a charge of +1, −1 and −2, where it isn't stable, the last carriers may be the band's own, which only so small a cell holds near the defect.", "The chemical potentials rest on energies at 0 K in r²SCAN, by our DFT code, of the elements, the host and any competing phases, each relaxed within its symmetry and searched for lower magnetic states in small cells. Those phases were picked from lists of known and predicted crystals by earlier calculations and learned potentials' estimates, so one may have been missed. Unmeasured cells that seem to be only the host with a little of the guest weren't counted.", "The formation energy depends only on the difference between the two chemical potentials, and other pairs may give the same.", "In our DFT code's runs too the 4f electrons of Gd were held in the core, which can put a potential that is counted from the metal some tenths of an eV off."], "on HSE06": ["Our DFT code then relaxed the perfect cell and five of the defect's structures in HSE06, on the same lattice. The perfect cell's atoms moved by up to 0.01 Å, which gained 0.00 eV, and the defect's structures were given the same moves beforehand. The valence-band top and the gap of 2.15 eV are HSE06's by our DFT code for the crystal's own cell, whose atoms were relaxed likewise, but on a k-mesh and with its symmetry kept. That hardly changed the gap.", "At each structure's end our DFT code searched for a lower electronic state, with the net spin free. The atoms were held in that search, so it can miss a state that is lower only once they have moved. For the states that count it found none more than 0.03 eV lower.", "With r²SCAN, VASP also relaxed the states that are stable or nearly so in a larger supercell, of 96 atoms whose images lie 14.2 Å apart, and corrected them likewise. That changed their energies by +0.03 eV at 0. HSE06 wasn't run in that cell, and its energies at those charges are given the same changes. Any other charge takes the change of the nearest one that was repeated.", "The defect is neutral at every Fermi level, with no level found in the gap. No positive state was found to be stable in the gap (though the crossing (+1/0) lies only 0.33 eV inside the valence band). No negative state was found to be stable in the gap (though the crossing (0/−1) lies only 0.29 eV inside the conduction band).", "Counting from the valence-band top, the study from r²SCAN's energies, in the same gap, has no level in the gap.", "At a charge of 0, it has 4 As at 2.77 Å, where Al had 4 As at 2.47 Å.", "The defect's own relaxation in HSE06 gained 0.01 eV at +2, 0.02 eV at +1, 0.01 eV at 0, 0.01 eV at −1 and 0.01 eV at −2."], "on DD-RSH-CAM": ["Our DFT code then relaxed the perfect cell and five of the defect's structures in DD-RSH-CAM, on the same lattice. The perfect cell's atoms hardly moved. The valence-band top and the gap of 2.26 eV are DD-RSH-CAM's by our DFT code for the crystal's own cell, whose atoms were relaxed likewise, but on a k-mesh and with its symmetry kept. That hardly changed the gap. DD-RSH-CAM's share of exact exchange falls from 100% at short range to 11% at long range, which is the inverse of the crystal's electronic permittivity, and is half way between at 0.4 Å.", "At each structure's end our DFT code searched for a lower electronic state, with the net spin free. The atoms were held in that search, so it can miss a state that is lower only once they have moved. For the states that count it found none more than 0.03 eV lower.", "With r²SCAN, VASP also relaxed the states that are stable or nearly so in a larger supercell, of 96 atoms whose images lie 14.2 Å apart, and corrected them likewise. That changed their energies by +0.03 eV at 0. DD-RSH-CAM wasn't run in that cell, and its energies at those charges are given the same changes. Any other charge takes the change of the nearest one that was repeated.", "The defect is neutral at every Fermi level, with no level found in the gap. No positive state was found to be stable in the gap (though the crossing (+1/0) lies only 0.23 eV inside the valence band). No negative state was found to be stable in the gap (though the crossing (0/−1) lies only 0.18 eV inside the conduction band).", "Counting from the valence-band top, the study from r²SCAN's energies, in HSE06's gap of 2.2 eV, has no level in the gap.", "At a charge of 0, it has 4 As at 2.78 Å, where Al had 4 As at 2.47 Å.", "At a charge of +2 it can rearrange, but the best such structure that was found misses being stable by 0.77 eV where it comes nearest: it has 4 As at 2.79 to 2.85 Å, where Al had 4 As at 2.47 Å, and lies 0.6 Å off the site.", "The defect's own relaxation in DD-RSH-CAM gained 0.01 eV at +2, 0.01 eV at +1, 0.01 eV at 0, 0.00 eV at −1 and 0.01 eV at −2."]}, "run_times": ["HSE06 single point, with a search for lower states, in our DFT code (48 atoms): 688 s on 8 vCPUs (Intel Xeon).", "HSE06 relaxation, with a search for lower states, in our DFT code, 6 runs (48 atoms): 263 to 1,363 s each on 8 vCPUs (AMD EPYC, Intel Xeon).", "HSE06 band edges of the host in our DFT code, 2 runs (8 atoms): 19 to 20 s each on 16 vCPUs (Intel Xeon).", "HSE06 relaxation of the host's own cell in our DFT code (8 atoms): 13 s on 8 vCPUs (AMD EPYC).", "DD-RSH-CAM single point, with a search for lower states, in our DFT code (48 atoms): 618 s on 8 vCPUs (Intel Xeon).", "DD-RSH-CAM relaxation, with a search for lower states, in our DFT code, 6 runs (48 atoms): 112 to 2,099 s each on 8 vCPUs (AMD EPYC, Intel Xeon).", "DD-RSH-CAM band edges of the host in our DFT code, 2 runs (8 atoms): 24 to 26 s each on 16 vCPUs (Intel Xeon).", "DD-RSH-CAM relaxation of the host's own cell in our DFT code (8 atoms): 19 s on 8 vCPUs (AMD EPYC).", "HSE06 single point of a reference in our DFT code, 2 runs (1 to 2 atoms): 11 to 19 s each on 8 vCPUs (AMD EPYC).", "r²SCAN single point, with a search for lower states, in our DFT code, 2 runs (48 atoms): 41 to 102 s each on 8 vCPUs (AMD EPYC, Intel Xeon).", "r²SCAN single point of a reference in our DFT code, 2 runs (1 to 2 atoms): 3 to 4 s each on 8 vCPUs (AMD EPYC)."]}